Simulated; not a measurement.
{"fragment": "CH3CH2CHCH2", "formula": "C4H8", "face": "Ru(10-15)", "about": "Part of a network of reactions for the thermal atomic layer deposition of Ru on itself. The slab was cut from the crystal at rev-vdW-DF2's lattice (a = 2.711, c = 4.276 Å), and is 7.2 Å thick, with its lowest 50% of atoms held. It has narrow (0001) terraces, between steps of both close-packed sorts. In rev-vdW-DF2's tests of this slab with Cl, CO and an adatom, a finer k-mesh than the energies' moved an energy of adsorption by up to 0.01 eV (0.6%), a wider cell (where the site was the same) by 0.01 eV (0.6%), and more held layers by 0.13 eV (7.0%), where the percentages are of those energies' mean size.", "method": "Plane-wave PAW DFT. rev-vdW-DF2 made the structures and vibrations, from starts that learned potentials proposed, and r²SCAN+rVV10, optB88-vdW and RPBE are single points on those structures. optB88-vdW is close kin to rev-vdW-DF2, so their agreement shows little, and RPBE has no dispersion, so it binds large fragments too weakly. A star marks what is adsorbed. Each fragment is alone in its cell on a clean face, where a film that grows is crowded and rough. Energies are electronic, with no zero-point energy unless they say so. The slab is Ru80, with its lowest 40 atoms held, in a cell of 1.35 nm² by 25 Å, with a dipole correction. Its k-mesh is 2×2 shifted for structures and 3×3 for energies, which are extrapolated from a Gaussian smearing of 0.2 eV. Each energy had a search for lower electronic states. rev-vdW-DF2's also tested for a magnet, and the other methods have spin only where it found one. Free molecules and solids were relaxed in rev-vdW-DF2 too, in cells and meshes of their own, and each method has one cutoff for them and the slab. Atoms count as bonded within 1.22 times the sum of their covalent radii plus 0.1 Å, and hollows of different stacking aren't told apart. Wavenumbers are with the slab held still, so by the reduced mass the stretch of a bond to one of its atoms is too low, by up to about half where that atom is much the lighter.", "search": "The learned potential PET-MAD relaxed 112 starts, which were made by docking it at random sites. It then tried 64 changes to the lowest. Another learned potential relaxed 144 more starts. DFT relaxed 5 of the proposed structures.", "known_errors": ["Against 9 binding energies of H, O and small molecules on Ru, Rh and Ir, derived from measurements, the mean absolute error was 0.33 eV (29% of the mean size) in rev-vdW-DF2, 0.49 (43%) in r²SCAN+rVV10, 0.33 (29%) in optB88-vdW and 0.29 (25%) in RPBE. In rev-vdW-DF2, all of them were too strong. RPBE's error is mostly that of NH₃ and two alkanes, which it binds too weakly or not at all. In rev-vdW-DF2, 7 differences between them of over 0.2 eV (0.61 on average) were 25% off, and 100% had the right sign. So rev-vdW-DF2 missed our pass mark (0.2 eV and 25%, with differences under 50% off and 85% right in sign). Trends between faces are barely tested. No measured case had a halogen, a precursor or a large ligand, or was on Mo or a compound.", "A random 75 early fragments were searched again, about three times as hard and from another seed. In rev-vdW-DF2 that found a state over 0.1 eV lower (3% of a mean formation energy) in 6 of them, by at most 0.8 eV. The larger ones among them had had about 50 to 65 starts on PET-MAD, where later ones have 112."], "adsorption_energy_eV": {"reaction": "CH3CH2CHCH2(g) → CH3CH2CHCH2*", "rev-vdW-DF2": -2.0, "r²SCAN+rVV10": -2.34, "optB88-vdW": -1.93, "RPBE": -0.89, "range": "1.45 eV, 81% of their mean size (0.41 eV without RPBE)", "signs": "agree"}, "formation_energy_eV": {"reaction": "4 CH4(g) → CH3CH2CHCH2* + 4 H2(g)", "rev-vdW-DF2": 1.47, "r²SCAN+rVV10": 1.55, "optB88-vdW": 1.51, "RPBE": 2.94, "range": "1.47 eV, 79% of their mean size (0.08 eV without RPBE)", "signs": "agree"}, "desorption": {"about": "Whole, by detailed balance with an ideal gas, assuming that every collision sticks with no barrier, on 15 sites a nm². It may react sooner. The adsorbate's atoms vibrate harmonically on a rigid slab, with imaginary modes and those under 50 cm⁻¹ raised to that, which understates the entropy of what is loosely bound.", "°C": [200, 300, 400], "rev-vdW-DF2_zero_point_change_on_adsorbing_eV": -0.03, "free_energy_of_adsorption_at_10_Pa_eV": {"rev-vdW-DF2": [-0.69, -0.42, -0.14], "r²SCAN+rVV10": [-1.04, -0.76, -0.49], "optB88-vdW": [-0.62, -0.35, -0.07], "RPBE": [0.42, 0.69, 0.96]}, "log10_rate_constant_per_s": {"rev-vdW-DF2": [-3.3, 0.3, 2.9], "r²SCAN+rVV10": [-7.0, -2.7, 0.3], "optB88-vdW": [-2.6, 0.9, 3.4], "RPBE": [8.5, 10.1, 11.2], "range": [15.5, 12.8, 10.9], "range_without_RPBE": [4.4, 3.6, 3.1]}}, "in_rev-vdW-DF2": {"bonded": "C to 2 Ru; C to 1 Ru; H to 1 Ru", "bonds_to_the_slab_Å": {"C1–Ru(s)": [2.26, 2.32], "C4–Ru(s)": [2.13], "H11–Ru(s)": [2.0]}, "own_bonds_Å": {"C1–C4": 1.44, "C4–C6": 1.51, "C6–C9": 1.53}, "bader_charge_e": -0.23, "bader_charges_e": {"C1": -0.25, "C4": -0.12, "C6": 0.07, "C9": -0.03}, "work_function_eV": {"clean": 4.87, "with_it": 4.31}, "d_band_centre_of_the_bonded_atoms_when_clean_eV": -1.32, "largest_move_of_a_slab_atom_Å": 0.08, "wavenumbers_cm-1": "57 76 118 129 165 286 362 391 429 485 674 751 824 847 943 977 1006 1014 1145 1151 1217 1271 1289 1325 1382 1402 1420 1511 2548 2633 2896 2920 2957 2983 2988 3040", "poses_and_their_eV_above_it_on_the_structures_mesh": [["C to 2 Ru; C to 1 Ru; H to 1 Ru", 0.0], ["C to 2 Ru; C to 1 Ru", 0.04], ["C to 2 Ru; C to 1 Ru", 0.17], ["C to 2 Ru; C to 1 Ru", 0.2], ["C to 2 Ru; C to 1 Ru", 0.28]], "structure_Å": "C1 0.00 0.00 1.74; H2 0.90 0.23 2.31; H3 -0.76 0.84 1.75; C4 -0.54 -1.33 1.87; H5 -1.62 -1.44 1.71; C6 0.05 -2.30 2.87; H7 -0.51 -2.20 3.82; H8 1.09 -2.02 3.09; C9 0.00 -3.76 2.43; H10 -0.93 -4.01 1.90; H11 0.93 -4.00 1.82; H12 0.10 -4.47 3.27; Ru(s) 0.00 1.41 -0.11; Ru(s) 0.32 -1.29 -0.08; Ru(s) 0.52 -4.00 -0.13"}, "run_times": ["a search for a fragment's poses with the learned potential PET-MAD (92 atoms): 612 s on 16 vCPUs (AMD EPYC).", "relaxations with a learned potential, and not DFT (92 atoms): 24 s on one shared H100.", "rev-vdW-DF2 relaxation of a slab, 6 runs (80 to 92 atoms): 45 to 288 s each on 16 vCPUs (AMD EPYC, Intel Xeon).", "rev-vdW-DF2 single point on a slab, with a search for lower electronic states, 3 runs (80 to 92 atoms): 31 to 407 s each on 16 vCPUs (AMD EPYC).", "r²SCAN+rVV10 single point on a slab, with a search for lower electronic states, 2 runs (80 to 92 atoms): 170 to 1,110 s each on 16 vCPUs (AMD EPYC, Intel Xeon).", "optB88-vdW single point on a slab, with a search for lower electronic states, 2 runs (80 to 92 atoms): 45 to 163 s each on 16 vCPUs (AMD EPYC, Intel Xeon).", "RPBE single point on a slab, with a search for lower electronic states, 2 runs (80 to 92 atoms): 39 to 71 s each on 16 vCPUs (AMD EPYC).", "rev-vdW-DF2 force constants of an adsorbate by finite differences in the DFT code, 2 runs (92 atoms): 791 to 1,511 s each on 16 vCPUs (AMD EPYC, Intel Xeon)."]}